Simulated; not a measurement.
{"formula": "HoB12", "space_group": "Fm-3m", "property": "relaxed structure and formation energy", "method": {"name": "r²SCAN", "program": "our DFT code", "known_error": "On compounds of trivalent lanthanides with 4f in the core in our tests, it missed measured volumes by 1.5% and five formation enthalpies by 0.1 eV per atom on average. Its competing phases and elements may have used one too. Put on one zero, their energies agreed within 0.13 meV per atom in nine of ten, but about one magnetic run in fifty ended in another state."}, "notes": ["A learned potential took the relaxation's first steps, and DFT finished it. No distortion of lower symmetry was looked for, except any that an order of spins or orbitals brings, so the crystal may be unstable against one.", "The hull is built from a list of measured and predicted phases of these elements, in the same method. Most of those were relaxed by a learned potential and then loosely by DFT, which in a few left the potential's cell as it was.", "The states at the Fermi level are averaged over about 0.1 eV.", "Our list of phases has no other structure of this formula, so none was compared.", "Ho is calculated as trivalent, with its 4f electrons held in the core, so their moment and levels are left out. Its PAW file is pslibrary's, regenerated with an added f projector that was set by agreement with VASP."], "values": {"formation_energy_eV_per_atom": -0.274, "energy_above_hull_meV_per_atom": 0, "band_gap_eV": 0.0, "states_at_fermi_level_per_eV_per_atom": 0.07, "unenhanced_sommerfeld_coefficient_mJ_per_K2_per_mol_of_atoms": 0.17, "density_g_per_cm3": 4.69, "volume_Å3_per_atom": 8.03, "magnetic_order_without_4f_moments": "none", "dimensions_of_bonding": 3, "is_polar": false, "nearest_neighbours_Å": {"B–B": 1.71, "Ho–B": 2.78}, "neighbours": {"Ho": "24 B at 2.78 Å", "B": "5 B (1 at 1.71 and 4 at 1.79 Å) and 2 Ho at 2.78 Å"}, "lowest_mixture_of_other_formulas": [{"formula": "B", "share_of_atoms": 0.615}, {"formula": "HoB4", "space_group": "P4/mbm", "share_of_atoms": 0.385, "formation_energy_eV_per_atom": -0.667, "structure_is_from": "the Materials Project"}], "energy_above_that_mixture_meV_per_atom": -17}, "measured": ["The measured magnetic order is antiferromagnetic, in an incommensurate, amplitude-modulated pattern, by neutron diffraction, on a powder, at low temperature (quoted by Siemensmeyer et al., arXiv:cond-mat/0601039, 2006). The calculation holds the 4f electrons of Ho in the core, and so leaves out their moments.", "The measured Néel temperature is 7.4 K (quoted by Siemensmeyer et al., arXiv:cond-mat/0601039, 2006). The calculation holds the 4f electrons of Ho in the core, and so leaves out their moments.", "A real order can be non-collinear, or repeat over a longer distance than any of the few arrangements that are calculated.", "Measured: band gap 0 eV (metallic, no gap).", "Measured: density 4.655 g/cm³ (UB12 type).", "Measured: density 4.67 g/cm³ (cubic, theoretical density)."], "structure": {"cell": {"a": 7.475}, "sites": [["Ho", "4a", 0, 0, 0], ["B", "48i", 0.5, 0.169, 0.169]], "relaxed_in": "r²SCAN", "before_relaxation": {"source": "a calculated one from the Materials Project", "space_group": "Fm-3m", "cell": {"a": 7.479}, "sites": [["Ho", "4a", 0, 0, 0], ["B", "48i", 0.5, 0.1689, 0.1689]]}}, "notes_on_the_results": {"notes": ["The formation energy is relative to hcp Ho (with weak ferromagnetic 5d moments in r²SCAN; another order or stacking of that metal may lie slightly lower) and α-rhombohedral B.", "The relaxed crystal is itself among the listed phases, one from the Materials Project, and the Materials Project or the COD lists a sample in its space group.", "Formation energies here have false steps from one lanthanide to the next. The energy above the hull mostly cancels these steps. These calculations overstate the lanthanides' contraction. In our r²SCAN tests against measured cells, insulators' volumes were typically 2% too large with Pr or Nd and 1 to 2% too small with Dy to Tm, against 0.5% too large with Y, La or Lu.", "No moments survive from a start with parallel spins."]}, "run_times": {"relaxation_and_ground_state": ["The learned potential PET-OMat, first guess at the structure, which DFT may not use (13 atoms): 10 s on 4 vCPUs (Intel Xeon).", "Our DFT code, r²SCAN single point, 4 runs (13 atoms): from 5 s (7×7×7 k-mesh, light settings) to 7 s (5×5×5 k-mesh, spin-polarised) on 4 vCPUs (AMD EPYC), summing to 24 s.", "Our DFT code, r²SCAN relaxation (13 atoms, 7×7×7 k-mesh, 5 steps): 8 s on 4 vCPUs (AMD EPYC).", "Our DFT code, r²SCAN single point with band energies (13 atoms, 432 k-points, bands at 83 k-points): 8 s on 4 vCPUs (AMD EPYC).", "Together these used 3.3 vCPU-minutes."]}}